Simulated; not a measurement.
{"formula": "Ta4Mn3Fe", "space_group": "Pmmm", "property": "surface energy and work function", "of": {"face": "(0 1 1)", "terminations": ["TaMn, with TaMn at 0.96 Å and TaMn at 1.92 Å beneath it as cut", "TaFe, with TaMn at 0.97 Å beneath it as cut"]}, "method": {"name": "r²SCAN on a slab", "program": "dft", "known_error": "In our r²SCAN tests on four faces of Fe and Ni, work functions were 0.25 to 1.0 eV too low, and Fe's mean surface energy matched measurement; other magnets' are untested."}, "notes": ["The slab was started in the crystal's magnetic order, and no other was tried at the face.", "The surface stress is rough: in our test on one face of a metal, it went from 0.8 to 1.9 N/m with the mesh and the thickness.", "The moments are sizes, for each element's outermost atoms, however deep those lie. Each is within a sphere whose radius is about 0.4 of its atom's shortest bond, so a change in that bond at the face changes the value by that alone.", "The cut breaks 27.2 Ta–Mn (2.64 Å), 13.6 Ta–Fe (2.64 to 2.65 Å), 13.6 Ta–Ta (3.04 to 3.05 Å), 6.8 Mn–Fe (3.04 Å) and 6.8 Mn–Mn (3.05 Å) bonds per nm², for the two new faces together.", "The slab's two sides differ, so its energy and stress are their means, and any pair of numbers is in the order of the terminations.", "The slab is bare and stoichiometric. A learned potential (PET-OMat) chose its cut and starting positions, from which r²SCAN relaxed it, with its middle held. A reconstruction may have been missed, and no other thickness was tried.", "The values leave out spin–orbit coupling.", "The remaining notes are on the crystal's structure and ground state.", "r²SCAN puts the magnetic metals Cr, Fe and Co too low in energy beside many of their compounds, so one that has been made can seem unstable, most of all where that element is among its competing phases.", "r²SCAN can give a metal moments that are too large, or that the real one lacks, and can choose the wrong order."], "caution": "The crystal's structure or ground state is in some doubt; see the notes after the results.", "values": {"mean_surface_energy_J_per_m2": 2.93, "work_function_eV": [3.86, 4.11], "mean_tensile_surface_stress_averaged_over_directions_N_per_m": 2.4, "outer_atoms_move_out_from_slab_middle_A": [{"Ta": -0.12, "Mn": 0.26}, {"Ta": -0.12, "Fe": 0.04}], "moment_within_spheres_of_topmost_atoms_μB": [{"Fe": 1.52}, {"Fe": 2.81}], "their_moment_within_spheres_in_the_crystal_μB": [{"Fe": 1.37}, {"Fe": 1.37}]}, "structure": {"cell": {"a": 3.052, "b": 4.309, "c": 8.606}, "sites": [["Ta", "1a", 0, 0, 0], ["Ta", "1c", 0, 0, 0.5], ["Ta", "2r", 0, 0.5, 0.2488], ["Mn", "1f", 0.5, 0.5, 0], ["Mn", "2s", 0.5, 0, 0.2506], ["Fe", "1h", 0.5, 0.5, 0.5]], "relaxed_in": "r²SCAN", "starting_structure": "a calculated one from the Alexandria database", "slab": {"atoms": 24, "thickness_A": 11.6, "surface_cell": {"a": 3.05, "b": 9.62, "gamma": 90.0}}}, "ground_state": {"method": "r²SCAN", "program": "dft", "energy_above_hull_meV_per_atom": 27, "magnetic_order": "ferromagnetic", "kind_of_order_is_decided_in_this_method": false}, "notes_on_the_results": {"notes": ["Another cut of this face gives 2.87 J/m², as the mean of its two sides.", "The remaining notes are on the crystal's structure and ground state.", "The magnetic order is undecided, since the lowest states are too close to rank with confidence."]}, "run_times": {"this_property": ["The learned potential PET-OMat, first guess at the structure, which DFT may not use (8 atoms): 11 s on 4 vCPUs (AMD EPYC).", "The learned potential PET-OMat, screening and relaxations of candidate slabs, 3 runs (at most 96 atoms): from 20 s (1 face) to 1.7 min (12 faces) on 16 vCPUs (AMD EPYC), summing to 2.8 min.", "r²SCAN relaxation in a fixed cell, 4 runs (spin-polarised, cell with vacuum): from 1.7 min (16 atoms, 108 k-points, 5 steps) to 9.6 min (24 atoms, 48 k-points, 9 steps) on 16 vCPUs (Intel Xeon), summing to 22 min.", "r²SCAN single point, 7 runs (spin-polarised): from 31 s (8 atoms, 2,016 k-points) to 4.1 min (24 atoms, 108 k-points, cell with vacuum) on 16 vCPUs, summing to 16 min.", "Together these used 11 vCPU-hours.", "These runs were for 4 cuts of its faces together."]}}